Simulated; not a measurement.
{"formula": "Rb2InPuBr6", "space_group": "P2_1/c", "property": "magnetic ordering temperature, exchange couplings and magnons", "method": {"name": "r²SCAN+U (U = 1 eV on Pu) fit to collinear orders' energies, with a classical Monte Carlo", "program": "The DFT code and UppASD 6.0.2", "known_error": "Our tests had too few crystals with such spins to give its error."}, "notes": ["These values belong to the calculated collinear order, which may well not be the real one, and another order would have others.", "The couplings are from the energies of collinear orders, with the relaxed crystal held. 13 runs were made, in cells of up to 40 atoms. The k-meshes have 8 to 12 points.", "The Curie–Weiss temperature is much rougher than an ordering temperature, and can have the wrong sign where couplings compete.", "With the same couplings, quantum spins S would have mean-field and Curie–Weiss temperatures (S + 1)/S times as large as these classical ones.", "With a U the couplings and magnons may still be too strong. Classical spins order too low, which can hide that in the temperature.", "The remaining notes are on the crystal's structure and ground state.", "r²SCAN+U can choose the wrong magnetic order, or give one to a crystal that really has none."], "caution": "Some of these results are doubtful; see the notes after them.", "values": {"curie_temperature_K": null}, "structure": {"cell": {"a": 7.898, "b": 8.637, "c": 13.671, "beta": 123}, "sites": [["Rb", "4e", 0.2114, 0.0857, 0.7471], ["In", "2a", 0, 0, 0], ["Pu", "2d", 0.5, 0, 0.5], ["Br", "4e", 0.1465, 0.1762, 0.447], ["Br", "4e", 0.2708, 0.7154, 0.4368], ["Br", "4e", 0.3853, 0.0427, 0.263]], "relaxed_in": "r²SCAN+U (U = 1 eV on Pu)", "starting_structure": "a calculated one from the Alexandria database"}, "ground_state": {"method": "r²SCAN+U", "program": "dft", "energy_above_hull_meV_per_atom": 26, "magnetic_order": "ferromagnetic", "kind_of_order_is_decided_in_this_method": false}, "notes_on_the_results": {"notes": ["The fit is too poor for any of the figures below to be given as a value. Such a misfit comes from couplings of more than two spins, from orbitals that are filled differently in different orders, or from longer couplings than could be fitted.", "They are fitted to E = −Σ J e·e over pairs of unit vectors, so a positive J favours parallel spins. There are 4 couplings, out to 8.6 Å, which take in those of longer bonds. Of the couplings, 3 are too small to tell from none, and taken as none. The fit misses the energies by 0.06 meV per spin, where those energies span 0.23 meV per spin. The spins are Pu 5.0 μB, by the orders' net moments. Spin–orbit coupling is left out, and the functional describes the f moments of Pu badly, so what follows may be far from the truth.", "The chief couplings in meV, each with the first atom's number of such neighbours: Pu–Pu −0.03 (4 at 8.30 Å).", "All of one atom's couplings add up to: Pu −0.14 meV.", "Cooled in UppASD, the model ends in a spiral or canted state, 0.13 meV per spin below this order. In that state the Pu–Pu pairs at 8.30 Å that are parallel in this order have a mean cosine of −1.00.", "In a classical Monte Carlo (UppASD) the cooled state orders at 0.22 K, against 0.52 K in mean field. That state isn't the collinear order that was calculated. In one direction its order has next to no stiffness, since its layers or chains are hardly coupled or since couplings cancel, and a lone layer or chain of such spins never quite orders. So the Monte Carlo's figure is only an estimate: the temperature at which the order spreads across the finite sample that was simulated, or across one of its layers. Whether and where the real crystal orders would depend on its anisotropy and on quantum fluctuations, which are left out. The Curie–Weiss temperature is −0.52 K for these classical spins.", "The remaining notes are on the crystal's structure and ground state.", "The ground state's moments on plutonium are the spins alone, without the orbital moments that spin–orbit coupling brings. The real moments on plutonium, and their order, may be quite different, or they may vanish.", "The magnetic order is undecided, since the lowest states are too close to rank with confidence. The spins lie 7.9 Å or more apart and hardly couple, so they would be paramagnetic at all but the lowest temperatures.", "The gap depends on the order: in r²SCAN+U and on the same k-points, another state, with opposed spins and no net moment, has a gap that is 0.15 eV wider."]}, "run_times": {"this_property": ["r²SCAN+U single point, 12 runs (spin-polarised): from 18 s (20 atoms, 12 k-points) to 4.2 min (40 atoms, 8 k-points) on 16 vCPUs, summing to 21 min.", "r²SCAN+U single point (20 atoms, 12 k-points, spin-polarised): 2.3 min on 4 vCPUs (Intel Xeon).", "UppASD, classical Heisenberg Monte Carlo temperature scan with the model's ground state (2 spins and 4 couplings per cell, supercells of some thousands of spins): 2.1 min on 16 vCPUs (Intel Xeon).", "Together these used 6.4 vCPU-hours."]}}